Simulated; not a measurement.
{"formula": "TbVO3", "space_group": "P2_1/c", "property": "magnetic ground state among collinear orders", "method": {"name": "r²SCAN+U (U = 1 eV on V)", "program": "our DFT code", "known_error": "On oxides and halides with a U in our tests, it told rightly whether a magnet has a net moment or is an antiferromagnet in 158 of 184, missed measured ordered moments by 0.3 μB on average, and gave an order to 10 of 11 that really have none. Its competing phases and elements may have used any of our builds. Put on one zero, their energies agreed within 0.13 meV per atom in nine of ten, but about one magnetic run in fifty ended in another state."}, "notes": ["The moments are spins alone, and a site's is that within a sphere whose radius is about 0.4 of its atom's shortest bond.", "A label such as V2 counts that element's sites, in the structure's order.", "Tb is calculated as trivalent, with its 4f electrons held in the core, so their moment and levels are left out. Its PAW file is pslibrary's, regenerated with an added f projector that was set by agreement with VASP.", "Tb's filled 4f level can really lie above the anions' bands, and narrow the gap greatly.", "In our tests on oxides, the gap in r²SCAN with a U missed measured ones by 0.5 eV on average, and was about as often too wide as too narrow.", "With a U, an order of the d orbitals can distort a crystal far more than it really does."], "caution": "Some of these results are doubtful; see the notes after them.", "values": {"magnetic_order_without_4f_moments": "antiferromagnetic", "kind_of_order_is_decided_in_this_method": true, "net_moment_without_4f_moments_μB_per_formula_unit": 0.0, "site_moments_without_4f_moments_μB": {"V2": [1.47, -1.47], "V1": [1.48, -1.48]}, "list_of_orders": [{"order": "the ground state's order (spins opposed in none of the V1–V2 pairs at 3.77 Å, all of the V2–V2 pairs at 3.88 Å and all of the V1–V1 pairs at 3.88 Å)", "energy_meV_per_magnetic_atom": -9.4}, {"order": "spins opposed in none of the V1–V2 pairs at 3.77 Å, half of the V2–V2 pairs at 3.88 Å and half of the V1–V1 pairs at 3.88 Å", "energy_meV_per_magnetic_atom": -5.9}, {"order": "parallel spins", "energy_meV_per_magnetic_atom": 0}, {"order": "spins opposed in all of the V1–V2 pairs at 3.77 Å, all of the V2–V2 pairs at 3.88 Å and all of the V1–V1 pairs at 3.88 Å", "energy_meV_per_magnetic_atom": 7.0}]}, "structure": {"cell": {"a": 7.536, "b": 5.295, "c": 5.662, "beta": 90.1}, "sites": [["Tb", "4e", 0.25, 0.0213, 0.4297], ["V", "2a", 0, 0, 0], ["V", "2b", 0.5, 0, 0], ["O", "4e", 0.0548, 0.1965, 0.6909], ["O", "4e", 0.2502, 0.6088, 0.5365], ["O", "4e", 0.4431, 0.1864, 0.7024]], "relaxed_in": "r²SCAN+U (U = 1 eV on V)", "starting_structure": "a calculated one from the Materials Project"}, "ground_state": {"method": "r²SCAN+U", "program": "our DFT code", "energy_above_hull_meV_per_atom": 0}, "notes_on_the_results": {"notes": ["By their coarse meshes of k-points, the list's energies can be several meV off.", "The crystal's structure is within 0.1 Å of space group Pnma.", "The crystal's relaxation began in space group Pnma with 20 atoms in the primitive cell, and didn't keep that symmetry.", "Spins are parallel out to 3.77 Å, and opposed in all of the V1–V1 pairs at 3.88 Å and in all of the V2–V2 pairs at 3.88 Å. The spins form alternating (001) layers, 2.8 Å apart. The pairs that O bridges at over 140° are V–O–V at 3.77 Å (144°), all parallel; and V–O–V at 3.88 Å (145 to 146°), all opposed.", "This is the lowest state found from 38 collinear starts. The list's distances and energies, per V, are from rougher runs with fewer k-points, on one structure close to the final one. With the two compared states relaxed and with the full k-points, this state lies 8.7 meV per V below parallel spins. The comparison of the orders took in three patterns of the longer V–O bonds within the crystal's VO₂ sheets, which hold its axes of 5.662 and 5.295 Å and lie 3.77 Å apart. Started afresh with the longer bonds lying nearer to the axis of 5.662 Å in every sheet, and then relaxed, the orders end at these energies in meV per V above this state: parallel spins, +9.8; opposed sheets (A type), +10.2; spins opposed only within the sheets (C type), +18.8; all neighbours opposed (G type), +14.4. Started afresh with the longer bonds lying nearer to each of those axes in turn, from sheet to sheet, and then relaxed, the orders end at these energies in meV per V above this state: parallel spins, +8.7; opposed sheets (A type), +18.7; spins opposed only within the sheets (C type), 0.0; all neighbours opposed (G type), +15.6. Started afresh with the longer bonds lying nearer to the axis of 5.295 Å in every sheet, and then relaxed, the orders end at these energies in meV per V above this state: parallel spins, +40; opposed sheets (A type), +29; spins opposed only within the sheets (C type), +20; all neighbours opposed (G type), +12.5. The list leaves out further states.", "The electrons with a U may settle in several states, and this is the lowest that a search found in this cell. The orbitals with a U have less symmetry than the starting structure, and the atoms were free to follow."]}}